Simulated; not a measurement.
{"formula": "LaZrIr2Al", "space_group": "I-4m2", "property": "electric field gradients and quadrupole couplings", "method": {"name": "r²SCAN", "program": "dft", "known_error": "These runs use's own PAW data, which differ from the ground state's."}, "notes": ["The gradients are for atoms at rest. Vzz is the tensor's principal value of largest size. A coupling is the size of eQVzz/h, for the isotope's tabulated quadrupole moment Q (Stone, IAEA, INDC(NDS)-0833, 2021).", "Spin–orbit coupling is left out, which can move the gradients at and beside Ir. In our tests it moved some heavy elements' by next to nothing, and Bi's in Bi₂Se₃ by over half."], "caution": "Some of these results are doubtful; see the notes after them.", "structure": {"cell": {"a": 4.213, "c": 11.717}, "sites": [["La", "2a", 0, 0, 0], ["Zr", "2c", 0, 0.5, 0.25], ["Ir", "4e", 0, 0, 0.3867], ["Al", "2d", 0, 0.5, 0.75]], "relaxed_in": "r²SCAN", "starting_structure": "a calculated one from the Alexandria database"}, "values": {"sites": {"La": {"Vzz_1e21_V_per_m2": 10.9, "asymmetry": 0.0, "isotope": "139La", "quadrupole_coupling_size_MHz": 54.1, "highest_NQR_line_MHz": 11.6}, "Zr": {"Vzz_1e21_V_per_m2": 6.13, "asymmetry": 0.0, "isotope": "91Zr", "quadrupole_coupling_size_MHz": 26.1, "highest_NQR_line_MHz": 7.82}, "Ir": {"Vzz_1e21_V_per_m2": -27.5, "asymmetry": 0.93, "Vzz_axis": "along c (towards a neighbouring Ir)", "isotope": "191Ir", "quadrupole_coupling_size_MHz": 542, "highest_NQR_line_MHz": 307}, "Al": {"Vzz_1e21_V_per_m2": 0.27, "asymmetry": 0.0, "isotope": "27Al", "quadrupole_coupling_size_MHz": 0.941, "highest_NQR_line_MHz": 0.282}}}, "ground_state": {"method": "r²SCAN", "program": "dft", "energy_above_hull_meV_per_atom": 19, "magnetic_order": "none"}, "notes_on_the_results": {"notes": ["By Löwdin's projections in the DFT code, Ir's d orbitals hold 8.08 electrons, and dxy + dx²−y² − (dxz + dyz)/2 − dz² is +0.12, with z along the axis of Vzz. These counts move charge from anions to cations, so they compare only between sites with like neighbours, and to about 0.03 electron. A positive imbalance makes Vzz more positive, but uneven p orbitals, which aren't counted, often outweigh it.", "The gradient at Ir is less sure than the known error says.", "At La, Zr and Al, a coarser mesh of k-points may change the gradient by up to a quarter, or by 0.04 × 10²¹ V/m² where it is small.", "Where the asymmetry is near 1, Vzz's sign and axis say little."]}, "run_times": {"this_property": ["r²SCAN single point with electric field gradients (5 atoms, 4,000 k-points): 2.0 min on 4 vCPUs (Intel Xeon).", "r²SCAN single point with electric field gradients on a coarser k-mesh as a check (5 atoms, 1,944 k-points): 38 s on 4 vCPUs (Intel Xeon).", "r²SCAN single point (5 atoms, 864 k-points): 20 s on 4 vCPUs (AMD EPYC).", "Together these used 12 vCPU-minutes."]}}